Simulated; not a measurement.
{"formula": "La4Sn3", "space_group": "I-43d", "property": "relaxed structure and formation energy", "method": {"name": "r²SCAN", "program": "dft", "known_error": "On alloys and other crystals with few anions or none in our tests, it missed measured formation enthalpies by 0.05 eV per atom and volumes by 1.5% on average. Its competing phases and elements may have used any of our builds. Put on one zero, their energies agreed within 0.13 meV per atom in nine of ten, but about one magnetic run in fifty ended in another state."}, "notes": ["A learned potential took the relaxation's first steps, and DFT finished it. No distortion of lower symmetry was looked for, except any that an order of spins or orbitals brings, so the crystal may be unstable against one.", "The hull is built from a list of measured and predicted phases of these elements, in the same method. Most of those were relaxed by a learned potential and then loosely by DFT, which in a few left the potential's cell as it was.", "The formation energy is relative to double hcp La and grey Sn.", "Our list of phases has no other structure of this formula, so none was compared.", "r²SCAN puts grey tin, the reference for Sn, about 0.1 eV per atom too far below white tin, the metal (against the real difference in Mehl et al., arXiv:2010.07168). So a metal's formation energy can be about 0.1 eV too high for each Sn atom, as our fit to measured intermetallics also finds, with a wide scatter. That changes its energy above the hull only where elemental Sn is a competing phase."], "caution": "Some of these results are doubtful; see the notes after them.", "structure": {"cell": {"a": 9.85}, "sites": [["La", "16c", 0.0689, 0.0689, 0.0689], ["Sn", "12a", 0.375, 0, 0.25]], "relaxed_in": "r²SCAN", "before_relaxation": {"source": "a calculated one, made by putting other elements into a structure from the Materials Project or the Crystallography Open Database and relaxing it with the learned potential PET-OMat", "space_group": "I-43d", "cell": {"a": 9.825}, "sites": [["La", "16c", 0.0704, 0.0704, 0.0704], ["Sn", "12a", 0.375, 0, 0.25]]}}, "values": {"formation_energy_eV_per_atom": -0.931, "energy_above_hull_meV_per_atom": 0, "cohesive_energy_eV_per_atom": 4.57, "band_gap_eV": 0.0, "states_at_fermi_level_per_eV_per_atom": 0.05, "unenhanced_sommerfeld_coefficient_mJ_per_K2_per_mol_of_atoms": 0.11, "density_g_per_cm3": 6.34, "volume_Å3_per_atom": 34.13, "magnetic_order": "none", "formation_energy_with_spin_orbit_eV_per_atom": -0.935, "band_gap_with_spin_orbit_eV": 0.0, "states_at_fermi_level_with_spin_orbit_per_eV_per_atom": null, "dimensions_of_bonding": 3, "is_polar": false, "nearest_neighbours_Å": {"La–Sn": 3.26}, "neighbours": {"La": "6 Sn (3 at 3.26 and 3 at 3.57 Å) and 3 La at 3.82 Å", "Sn": "8 La (4 at 3.26 and 4 at 3.57 Å)"}, "lowest_mixture_of_other_formulas": [{"formula": "La5Sn4", "space_group": "Pnma", "share_of_atoms": 0.771, "formation_energy_eV_per_atom": -0.928, "structure_is_from": "the Materials Project"}, {"formula": "La5Sn3", "space_group": "P6_3/mcm", "share_of_atoms": 0.229, "formation_energy_eV_per_atom": -0.832, "structure_is_from": "the Materials Project"}], "energy_above_that_mixture_meV_per_atom": -24}, "notes_on_the_results": {"notes": ["The values with spin–orbit coupling rest on a further run, with no atom moved. All the others leave it out. The states vary steeply with energy near the Fermi level, so their average can be far from the density at that level itself.", "The states at the Fermi level are averaged over about 0.1 eV. Its bands overlap so little that this average may be what gives it most of them, so they and the Sommerfeld coefficient are only rough.", "The relaxed crystal is itself among the listed phases, one built by analogy with a form of La₄Pb₃.", "No lower state came from starting with parallel spins.", "It has no gap, as the valence and conduction bands overlap, by at least 0.20 eV.", "With spin–orbit coupling any gap is at most 0.01 eV.", "Its bands, in r²SCAN, touch or overlap only slightly, and that functional can close a real gap."]}, "run_times": {"relaxation_and_ground_state": ["The learned potential PET-MAD, first guess at the structure, which DFT may not use (14 atoms): 9 s on 4 vCPUs (AMD EPYC).", "r²SCAN single point, 5 runs (14 atoms): from 13 s (3×3×3 k-mesh, spin-polarised) to 35 s (4×4×4 k-mesh, spin-polarised, light settings) on 4 vCPUs, summing to 2.1 min.", "r²SCAN relaxation (14 atoms, 5×5×5 k-mesh, 4 steps): 31 s on 4 vCPUs (Intel Xeon Platinum 8375C).", "r²SCAN single point with band energies, 6 runs (14 atoms, 5×5×5 k-mesh): from 33 s (bands at 29 k-points) to 87 s (bands at 73 k-points) on 4 vCPUs, summing to 5.7 min.", "r²SCAN single point with density of states (14 atoms, 4×4×4 k-mesh, 8×8×8 k-mesh for the density of states): 41 s on 4 vCPUs (Intel Xeon 6975P-C).", "r²SCAN+SOC single point with density of states (14 atoms, 4×4×4 k-mesh, 8×8×8 k-mesh for the density of states): 23 min on 4 vCPUs (Intel Xeon Platinum 8175M).", "r²SCAN+SOC single point with band energies (14 atoms, 4×4×4 k-mesh, bands at 10 k-points): 1.7 min on 4 vCPUs (Intel Xeon).", "Together these used 2.2 vCPU-hours."]}}